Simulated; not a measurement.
{"formula": "Sr2Pd21As6", "space_group": "Fm-3m", "property": "optical response and colour of a metal", "method": {"name": "r²SCAN", "program": "dft", "known_error": "In our tests on 21 metals, its reflectance near 633 nm missed the measured one by 4 percentage points in the median, but by 19 to 28 in copper, TiN and AuAl₂, and in an earlier test by 38 in VN."}, "notes": ["The spectrum is that of independent particles, without local fields or spin–orbit coupling. The free electrons' damping isn't calculated, but taken as 0.1 eV. The transitions between bands are smeared by 0.1 eV, and their lifetimes, which would smooth peaks and dips, are left out.", "A reflectance is a flat surface's at normal incidence, and the colour is that of its mirror reflection in daylight. They and ε are means over polarisations. The film is free-standing and has that mean ε, and the sunlight is AM1.5G. The sphere is far smaller than the wavelength, and a value for a range is a mean over photon energy.", "The lowest plasmon is taken as the first energy at which ε₁ rises through zero with an ε₂ under 2, or under 5 if that zero is sharp. The strongest peak of energy loss can lie far higher. Over 8 eV ε₁ often grazes zero, so the plasmon can be many eV wide, and another zero could have counted. Its energy hasn't been tested against measurement."], "structure": {"cell": {"a": 12.469}, "sites": [["Sr", "8c", 0.25, 0.25, 0.25], ["Pd", "4a", 0, 0, 0], ["Pd", "32f", 0.3867, 0.3867, 0.3867], ["Pd", "48h", 0, 0.1736, 0.1736], ["As", "24e", 0.261, 0, 0]], "relaxed_in": "r²SCAN", "starting_structure": "a guess, made by putting other elements into another crystal's structure, and relaxing or resizing it with learned potentials"}, "values": {"unscreened_plasma_energy_of_free_electrons_eV": 2.67, "lowest_plasmon_eV": 14.97, "interband_onset_eV": null, "reflectance_percent": {"450 nm": 46, "550 nm": 53, "633 nm": 58, "650 nm": 59}, "permittivity_at_633_nm": {"ε1": -4.6, "ε2": 18}, "interband_ε2": {"0.5 eV": 64, "0.75 eV": 38, "1 eV": 27, "1.25 eV": 32, "1.5 eV": 31, "2 eV": 17, "3 eV": 10, "5 eV": 5.1}, "plasmonic_quality_−ε1/ε2_at_633_nm": 0.25, "colour_CIELAB": {"L*": 78, "a*": 1, "b*": 8, "C*": 8}, "sunlight_absorbed_by_an_opaque_piece_percent": 44, "daylight_through_a_10_nm_film_percent": 29, "absorption_of_a_small_sphere_in_water_um2_per_um3": {"400 to 700 nm": 20, "700 to 1350 nm": 4.6}, "mean_interband_ε2_from_800_to_2500_nm": 36}, "ground_state": {"method": "r²SCAN", "program": "dft", "energy_above_hull_meV_per_atom": 0, "magnetic_order": "none"}, "notes_on_the_results": {"notes": ["The mean ε₁ first rises through zero at 0.36 eV, but with an ε₂ of 71 that is too damped to count as a plasmon. The lowest zero that is sharp, or has little loss, is the plasmon at 14.97 eV.", "The mean ε₂ of the transitions between bands is already over 1 at 0.3 eV, the lowest energy that is looked at, so no onset is given. A clear window, in which it stays under 1 just above the plasmon, is looked for only where the plasmon lies under 5 eV.", "The absorption of a small sphere of it in water has no strong, clear peak between 0.5 and 5 eV, but rises to 75 μm² per μm³ by 5 eV. The sphere's plasmon needs ε₁ near −3.5 and a small ε₂."]}, "run_times": {"this_property": ["r²SCAN single point with independent-particle optics (29 atoms, 5×5×5 k-mesh, 504 bands, k·p interpolation between the k-points): 5.2 min on 4 vCPUs (Intel Xeon)."]}}